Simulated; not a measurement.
{"material": "amorphous Sr₀.₆Sc₀.₄O₁.₂ on 4H-SiC", "family": "amorphous insulators on GaN and silicon carbide", "design": {"channel": "4H-SiC", "host": "Sr", "guest": "Sc", "share": 0.4, "nitrogen": 0}, "what": "one periodic stack of amorphous Sr₀.₆Sc₀.₄O₁.₂ and 4H-SiC(0001), with two interfaces", "formula": "Sc18Sr27C120H24O66Si120", "method": "Quenched from the melt with the learned potential PET-MAD, and partly relaxed in r²SCAN with the channel's inner planes held. The barriers use this stack's line-up, HSE06 edges for the channel, and dielectric-dependent PBE0 edges for the vibrating glass. The channel is two mirrored halves, whose backs are capped with hydrogen and face each other across a gap.", "check_against_measurements": {"summary": "Barriers for holes were compared with 18 photoemission values from three groups, mostly of simple oxides on GaN. A change of insulator within one group's values was 0.63 eV off, against 1.03 eV for predicting no change, but among the metal oxides alone it was hardly better than predicting no change. Barriers for electrons failed the same check (1.6 eV off, no better than no change), and oxynitrides, the interface's own dipole and the other properties are unchecked.", "properties": {"barrier for holes": {"bar": "missed, with an error in a change of 0.63 eV, where 0.5 was allowed and predicting no change gives 1.03", "least_change_taken_as_resolved": "0.65 eV"}}, "failed": {"barrier for electrons": "an error in a change of 1.63 eV, against a bar of 0.50 and 1.60 for predicting no change"}}, "known_limit": "Against 12 measured cases on GaN and SiC, ten of this method's conduction edges were within about 0.8 eV, as often high as low. MgO's was about 3 eV too low, and that of an oxide of Al and Ti 1.5 eV too high. So a change in the barrier for electrons between insulators was no better than predicting none.", "caveats": ["By our own rule, a cell is partly crystallised if its cations' strongest Bragg peak is over half a perfect crystal's. Glassy ones have 0.15 to 0.4 of it, and some lie between.", "The hybrid's gaps of these glasses can miss those of real films by about 2 eV either way. Silica's is 9.9 eV against a measured 8.9 (Afanas'ev and Stesmans, 2000), and MgO's barriers on GaN are 2.3 eV for holes and 0.1 for electrons, against a measured 1.2 and 2.8 (Supardan and colleagues, 2019)."], "quench_ps": 13.8, "partly_crystallised": false, "strongest_bragg_peak_of_the_cations": 0.285, "barriers_ev": {"electrons": 0.07, "holes": 1.735}, "r2scan_gap_at_one_k_point_ev": 0.869, "largest_force_left_ev_angstrom": 0.116, "structure_from_learned_potential": {"lattice_angstrom": [[9.228, 5.328, 0.0], [-9.228, 5.328, 0.0], [0.0, 0.0, 50.679]], "sites_fractional": [["Si", 0.0022, 0.5015, 0.5418], ["Si", 0.1678, 0.8336, 0.5331], ["Si", 0.003, 0.0049, 0.5421], ["Si", 0.1697, 0.3294, 0.541], ["Si", 0.3383, 0.6669, 0.5429], ["Si", 0.3288, 0.1628, 0.54], ["Si", 0.5011, 0.4987, 0.5334], ["Si", 0.6702, 0.8353, 0.5438], ["Si", 0.5009, 0.9984, 0.5426], ["Si", 0.6682, 0.3325, 0.5424], ["Si", 0.8352, 0.6632, 0.5431], ["Si", 0.838, 0.171, 0.5426], ["C", 0.1713, 0.6671, 0.5285], ["C", 0.3363, 0.0001, 0.5276], ["C", 0.1666, 0.165, 0.5271], ["C", 0.3343, 0.5006, 0.5282], ["C", 0.5027, 0.8327, 0.5297], ["C", 0.4996, 0.3303, 0.5283], ["C", 0.67, 0.6675, 0.5294], ["C", 0.8343, 1.0, 0.5294], ["C", 0.6665, 0.1658, 0.5293], ["C", 0.8342, 0.4993, 0.5289], ["C", 0.9989, 0.8329, 0.5291], ["C", 0.0051, 0.3363, 0.5288], ["Si", 0.1676, 0.6661, 0.4907], ["Si", 0.3346, 0.0004, 0.4903], ["Si", 0.1656, 0.1662, 0.4908], ["Si", 0.3328, 0.5003, 0.4905], ["Si", 0.5013, 0.8339, 0.4921], ["Si", 0.5001, 0.3323, 0.4905], ["Si", 0.6679, 0.6678, 0.491], ["Si", 0.8331, 0.0006, 0.4921], ["Si", 0.6672, 0.1664, 0.492], ["Si", 0.8333, 0.4992, 0.4917], ["Si", 0.9989, 0.8332, 0.4909], ["Si", 1.0, 0.3331, 0.4917], ["C", 0.1667, 0.5, 0.4787], ["C", 0.3333, 0.8333, 0.4787], ["C", 0.1667, 1.0, 0.4787], ["C", 0.3333, 0.3333, 0.4787], ["C", 0.5, 0.6667, 0.4787], ["C", 0.5, 0.1667, 0.4787], ["C", 0.6667, 0.5, 0.4787], ["C", 0.8333, 0.8333, 0.4787], ["C", 0.6667, 1.0, 0.4787], ["C", 0.8333, 0.3333, 0.4787], ["C", 0.0, 0.6667, 0.4787], ["C", 0.0, 0.1667, 0.4787], ["Si", 0.1667, 0.5, 0.4414], ["Si", 0.3333, 0.8333, 0.4414], ["Si", 0.1667, 1.0, 0.4414], ["Si", 0.3333, 0.3333, 0.4414], ["Si", 0.5, 0.6667, 0.4414], ["Si", 0.5, 0.1667, 0.4414], ["Si", 0.6667, 0.5, 0.4414], ["Si", 0.8333, 0.8333, 0.4414], ["Si", 0.6667, 1.0, 0.4414], ["Si", 0.8333, 0.3333, 0.4414], ["Si", 0.0, 0.6667, 0.4414], ["Si", 0.0, 0.1667, 0.4414], ["C", 0.1667, 0.6667, 0.4289], ["C", 0.3333, 0.0, 0.4289], ["C", 0.1667, 0.1667, 0.4289], ["C", 0.3333, 0.5, 0.4289], ["C", 0.5, 0.8333, 0.4289], ["C", 0.5, 0.3333, 0.4289], ["C", 0.6667, 0.6667, 0.4289], ["C", 0.8333, 0.0, 0.4289], ["C", 0.6667, 0.1667, 0.4289], ["C", 0.8333, 0.5, 0.4289], ["C", 0.0, 0.8333, 0.4289], ["C", 0.0, 0.3333, 0.4289], ["Si", 0.1667, 0.6667, 0.3917], ["Si", 0.3333, 0.0, 0.3917], ["Si", 0.1667, 0.1667, 0.3917], ["Si", 0.3333, 0.5, 0.3917], ["Si", 0.5, 0.8333, 0.3917], ["Si", 0.5, 0.3333, 0.3917], ["Si", 0.6667, 0.6667, 0.3917], ["Si", 0.8333, 0.0, 0.3917], ["Si", 0.6667, 0.1667, 0.3917], ["Si", 0.8333, 0.5, 0.3917], ["Si", 0.0, 0.8333, 0.3917], ["Si", 0.0, 0.3333, 0.3917], ["C", 1.0, 0.5, 0.3794], ["C", 0.1667, 0.8333, 0.3794], ["C", 0.0, 0.0, 0.3794], ["C", 0.1667, 0.3333, 0.3794], ["C", 0.3333, 0.6667, 0.3794], ["C", 0.3333, 0.1667, 0.3794], ["C", 0.5, 0.5, 0.3794], ["C", 0.6667, 0.8333, 0.3794], ["C", 0.5, 1.0, 0.3794], ["C", 0.6667, 0.3333, 0.3794], ["C", 0.8333, 0.6667, 0.3794], ["C", 0.8333, 0.1667, 0.3794], ["Si", 1.0, 0.5, 0.342], ["Si", 0.1667, 0.8333, 0.342], ["Si", 0.0, 0.0, 0.342], ["Si", 0.1667, 0.3333, 0.342], ["Si", 0.3333, 0.6667, 0.342], ["Si", 0.3333, 0.1667, 0.342], ["Si", 0.5, 0.5, 0.342], ["Si", 0.6667, 0.8333, 0.342], ["Si", 0.5, 1.0, 0.342], ["Si", 0.6667, 0.3333, 0.342], ["Si", 0.8333, 0.6667, 0.342], ["Si", 0.8333, 0.1667, 0.342], ["C", 0.1667, 0.6667, 0.3296], ["C", 0.3333, 0.0, 0.3296], ["C", 0.1667, 0.1667, 0.3296], ["C", 0.3333, 0.5, 0.3296], ["C", 0.5, 0.8333, 0.3296], ["C", 0.5, 0.3333, 0.3296], ["C", 0.6667, 0.6667, 0.3296], ["C", 0.8333, 0.0, 0.3296], ["C", 0.6667, 0.1667, 0.3296], ["C", 0.8333, 0.5, 0.3296], ["C", 0.0, 0.8333, 0.3296], ["C", 0.0, 0.3333, 0.3296], ["H", 0.1667, 0.6667, 0.3085], ["H", 0.3333, 0.0, 0.3085], ["H", 0.1667, 0.1667, 0.3085], ["H", 0.3333, 0.5, 0.3085], ["H", 0.5, 0.8333, 0.3085], ["H", 0.5, 0.3333, 0.3085], ["H", 0.6667, 0.6667, 0.3085], ["H", 0.8333, 0.0, 0.3085], ["H", 0.6667, 0.1667, 0.3085], ["H", 0.8333, 0.5, 0.3085], ["H", 0.0, 0.8333, 0.3085], ["H", 0.0, 0.3333, 0.3085], ["Si", 0.9995, 0.497, 0.9992], ["Si", 0.1666, 0.8344, 0.9978], ["Si", 0.0015, 0.005, 0.9982], ["Si", 0.1721, 0.3348, 0.9979], ["Si", 0.3349, 0.6697, 0.999], ["Si", 0.3328, 0.1687, 0.9974], ["Si", 0.5025, 0.4985, 0.0082], ["Si", 0.6645, 0.829, 0.9987], ["Si", 0.5019, 0.9994, 0.9986], ["Si", 0.6694, 0.331, 0.0004], ["Si", 0.8337, 0.6626, 0.9994], ["Si", 0.8305, 0.162, 0.9986], ["C", 0.1667, 0.6665, 0.0116], ["C", 0.334, 0.001, 0.0108], ["C", 0.1686, 0.1686, 0.0118], ["C", 0.3354, 0.5021, 0.0124], ["C", 0.501, 0.8327, 0.012], ["C", 0.5011, 0.3305, 0.0129], ["C", 0.6696, 0.6673, 0.0128], ["C", 0.8311, 0.9964, 0.0117], ["C", 0.6672, 0.1646, 0.0125], ["C", 0.8348, 0.4986, 0.0127], ["C", 0.9997, 0.8341, 0.011], ["C", 0.0011, 0.3303, 0.011], ["Si", 0.1667, 0.6672, 0.049], ["Si", 0.3329, 0.9999, 0.0486], ["Si", 0.1665, 0.1665, 0.0489], ["Si", 0.3326, 0.5003, 0.0502], ["Si", 0.5002, 0.8339, 0.0492], ["Si", 0.4998, 0.3316, 0.0504], ["Si", 0.6682, 0.6681, 0.0505], ["Si", 0.8328, 0.9997, 0.049], ["Si", 0.667, 0.166, 0.0495], ["Si", 0.8343, 0.4999, 0.0496], ["Si", 0.0006, 0.8338, 0.0488], ["Si", 0.9998, 0.3321, 0.0488], ["C", 0.1667, 0.5, 0.062], ["C", 0.3333, 0.8333, 0.062], ["C", 0.1667, 1.0, 0.062], ["C", 0.3333, 0.3333, 0.062], ["C", 0.5, 0.6667, 0.062], ["C", 0.5, 0.1667, 0.062], ["C", 0.6667, 0.5, 0.062], ["C", 0.8333, 0.8333, 0.062], ["C", 0.6667, 1.0, 0.062], ["C", 0.8333, 0.3333, 0.062], ["C", 0.0, 0.6667, 0.062], ["C", 0.0, 0.1667, 0.062], ["Si", 0.1667, 0.5, 0.0994], ["Si", 0.3333, 0.8333, 0.0994], ["Si", 0.1667, 1.0, 0.0994], ["Si", 0.3333, 0.3333, 0.0994], ["Si", 0.5, 0.6667, 0.0994], ["Si", 0.5, 0.1667, 0.0994], ["Si", 0.6667, 0.5, 0.0994], ["Si", 0.8333, 0.8333, 0.0994], ["Si", 0.6667, 1.0, 0.0994], ["Si", 0.8333, 0.3333, 0.0994], ["Si", 0.0, 0.6667, 0.0994], ["Si", 0.0, 0.1667, 0.0994], ["C", 0.1667, 0.6667, 0.1118], ["C", 0.3333, 0.0, 0.1118], ["C", 0.1667, 0.1667, 0.1118], ["C", 0.3333, 0.5, 0.1118], ["C", 0.5, 0.8333, 0.1118], ["C", 0.5, 0.3333, 0.1118], ["C", 0.6667, 0.6667, 0.1118], ["C", 0.8333, 0.0, 0.1118], ["C", 0.6667, 0.1667, 0.1118], ["C", 0.8333, 0.5, 0.1118], ["C", 0.0, 0.8333, 0.1118], ["C", 0.0, 0.3333, 0.1118], ["Si", 0.1667, 0.6667, 0.1491], ["Si", 0.3333, 0.0, 0.1491], ["Si", 0.1667, 0.1667, 0.1491], ["Si", 0.3333, 0.5, 0.1491], ["Si", 0.5, 0.8333, 0.1491], ["Si", 0.5, 0.3333, 0.1491], ["Si", 0.6667, 0.6667, 0.1491], ["Si", 0.8333, 0.0, 0.1491], ["Si", 0.6667, 0.1667, 0.1491], ["Si", 0.8333, 0.5, 0.1491], ["Si", 0.0, 0.8333, 0.1491], ["Si", 0.0, 0.3333, 0.1491], ["C", 1.0, 0.5, 0.1614], ["C", 0.1667, 0.8333, 0.1614], ["C", 0.0, 0.0, 0.1614], ["C", 0.1667, 0.3333, 0.1614], ["C", 0.3333, 0.6667, 0.1614], ["C", 0.3333, 0.1667, 0.1614], ["C", 0.5, 0.5, 0.1614], ["C", 0.6667, 0.8333, 0.1614], ["C", 0.5, 1.0, 0.1614], ["C", 0.6667, 0.3333, 0.1614], ["C", 0.8333, 0.6667, 0.1614], ["C", 0.8333, 0.1667, 0.1614], ["Si", 1.0, 0.5, 0.1987], ["Si", 0.1667, 0.8333, 0.1987], ["Si", 0.0, 0.0, 0.1987], ["Si", 0.1667, 0.3333, 0.1987], ["Si", 0.3333, 0.6667, 0.1987], ["Si", 0.3333, 0.1667, 0.1987], ["Si", 0.5, 0.5, 0.1987], ["Si", 0.6667, 0.8333, 0.1987], ["Si", 0.5, 1.0, 0.1987], ["Si", 0.6667, 0.3333, 0.1987], ["Si", 0.8333, 0.6667, 0.1987], ["Si", 0.8333, 0.1667, 0.1987], ["C", 0.1667, 0.6667, 0.2112], ["C", 0.3333, 0.0, 0.2112], ["C", 0.1667, 0.1667, 0.2112], ["C", 0.3333, 0.5, 0.2112], ["C", 0.5, 0.8333, 0.2112], ["C", 0.5, 0.3333, 0.2112], ["C", 0.6667, 0.6667, 0.2112], ["C", 0.8333, 0.0, 0.2112], ["C", 0.6667, 0.1667, 0.2112], ["C", 0.8333, 0.5, 0.2112], ["C", 0.0, 0.8333, 0.2112], ["C", 0.0, 0.3333, 0.2112], ["H", 0.1667, 0.6667, 0.2323], ["H", 0.3333, 0.0, 0.2323], ["H", 0.1667, 0.1667, 0.2323], ["H", 0.3333, 0.5, 0.2323], ["H", 0.5, 0.8333, 0.2323], ["H", 0.5, 0.3333, 0.2323], ["H", 0.6667, 0.6667, 0.2323], ["H", 0.8333, 0.0, 0.2323], ["H", 0.6667, 0.1667, 0.2323], ["H", 0.8333, 0.5, 0.2323], ["H", 0.0, 0.8333, 0.2323], ["H", 0.0, 0.3333, 0.2323], ["O", 0.1613, 0.8281, 0.9655], ["O", 0.5723, 0.0033, 0.9127], ["O", 0.9821, 0.6349, 0.9228], ["Sc", 0.9351, 0.1923, 0.6529], ["Sr", 0.676, 0.6859, 0.8208], ["Sr", 0.6342, 0.2313, 0.6654], ["O", 0.8002, 0.9646, 0.6426], ["O", 0.8658, 0.5977, 0.7548], ["Sc", 0.4409, 0.2816, 0.7121], ["Sc", 0.3695, 0.3896, 0.7623], ["Sr", 0.8373, 0.4895, 0.606], ["O", 0.5433, 0.8357, 0.6918], ["O", 0.3326, 0.6645, 0.9669], ["O", 0.914, 0.2052, 0.8062], ["O", 0.656, 0.3362, 0.5739], ["O", 0.9118, 0.8959, 0.8433], ["O", 0.8291, 0.9858, 0.9112], ["O", 0.0161, 0.5256, 0.5731], ["O", 0.0689, 0.4417, 0.7372], ["Sr", 0.8432, 0.4164, 0.7241], ["Sc", 0.7846, 0.9038, 0.8722], ["O", 0.9553, 0.2984, 0.8783], ["O", 0.0877, 0.2199, 0.6281], ["Sc", 0.7451, 0.894, 0.679], ["Sc", 0.0083, 0.4923, 0.8969], ["Sc", 0.1902, 0.1687, 0.5997], ["O", 0.4824, 0.9897, 0.5745], ["O", 0.3466, 0.1909, 0.9662], ["O", 0.7309, 0.5032, 0.8261], ["O", 0.8188, 0.146, 0.9663], ["O", 0.9721, 0.5788, 0.8664], ["Sr", 0.6737, 0.3932, 0.7852], ["Sr", 0.0847, 0.7976, 0.8428], ["Sr", 0.4283, 0.7846, 0.8847], ["Sc", 0.4124, 0.7933, 0.6599], ["O", 0.0174, 0.0145, 0.5735], ["O", 0.7336, 0.6203, 0.6329], ["O", 0.0316, 0.5176, 0.7945], ["Sr", 0.7308, 0.7156, 0.7469], ["Sr", 0.6972, 0.4922, 0.8763], ["Sc", 0.5361, 0.0586, 0.8435], ["Sr", 0.2115, 0.9566, 0.6645], ["O", 0.6521, 0.8084, 0.9663], ["O", 0.8357, 0.6689, 0.5747], ["O", 0.795, 0.2202, 0.759], ["Sr", 0.5242, 0.5876, 0.603], ["O", 0.2264, 0.7299, 0.68], ["Sr", 0.4796, 0.1754, 0.6045], ["Sr", 0.4485, 0.5208, 0.9473], ["O", 0.8602, 0.4956, 0.6776], ["O", 0.4328, 0.2482, 0.7544], ["Sr", 0.0089, 0.0381, 0.8023], ["O", 0.7623, 0.9152, 0.7769], ["O", 0.1543, 0.2689, 0.7707], ["O", 0.6273, 0.703, 0.8695], ["O", 0.8141, 0.6472, 0.9678], ["Sr", 0.0975, 0.2486, 0.716], ["Sr", 0.4997, 0.1728, 0.9356], ["O", 0.9943, 0.4957, 0.9669], ["Sc", 0.7951, 0.4794, 0.9421], ["O", 0.5486, 0.4057, 0.6791], ["O", 0.3913, 0.635, 0.6373], ["O", 0.2567, 0.7893, 0.7531], ["Sr", 0.2897, 0.6432, 0.7221], ["Sr", 0.0153, 0.2183, 0.9363], ["Sc", 0.7492, 0.1698, 0.8901], ["O", 0.218, 0.5957, 0.9121], ["O", 0.6695, 0.9939, 0.8583], ["O", 0.8481, 0.0953, 0.6934], ["Sr", 0.9442, 0.8358, 0.9373], ["Sr", 0.1299, 0.4435, 0.604], ["Sr", 0.3203, 0.3808, 0.6581], ["O", 0.0036, 0.0217, 0.9666], ["O", 0.5655, 0.0982, 0.8036], ["O", 0.8081, 0.3354, 0.9162], ["Sc", 0.7343, 0.0787, 0.7893], ["O", 0.0765, 0.6166, 0.6286], ["O", 0.8455, 0.184, 0.5738], ["O", 0.4464, 0.9773, 0.6415], ["O", 0.1985, 0.3567, 0.9665], ["O", 0.1047, 0.8653, 0.794], ["O", 0.6165, 0.4598, 0.9232], ["O", 0.8173, 0.2605, 0.6342], ["O", 0.3317, 0.6534, 0.5746], ["Sc", 0.7337, 0.5825, 0.6708], ["O", 0.3857, 0.3282, 0.6159], ["O", 0.3217, 0.146, 0.5712], ["O", 0.0898, 0.3804, 0.6732], ["O", 0.7867, 0.7505, 0.6954], ["Sc", 0.0584, 0.5479, 0.6646], ["O", 0.2606, 0.1631, 0.6919], ["Sr", 0.9002, 0.8538, 0.6096], ["Sc", 0.0638, 0.6873, 0.7728], ["Sc", 0.1592, 0.6578, 0.9464], ["Sr", 0.3456, 0.0116, 0.7759], ["O", 0.5159, 0.9987, 0.9667], ["Sc", 0.0164, 0.3503, 0.7742], ["Sr", 0.6882, 0.0239, 0.6044], ["O", 0.5853, 0.2027, 0.7102], ["O", 0.1933, 0.3258, 0.5721], ["O", 0.3451, 0.903, 0.8529], ["O", 0.6676, 0.3283, 0.9688], ["O", 0.173, 0.9833, 0.6188], ["O", 0.6445, 0.2372, 0.8652], ["Sc", 0.6668, 0.9758, 0.9446], ["Sr", 0.8932, 0.3829, 0.8362], ["O", 0.5523, 0.545, 0.7782], ["Sr", 0.247, 0.808, 0.5997], ["Sr", 0.647, 0.0383, 0.7254], ["O", 0.6712, 0.8257, 0.5757], ["O", 0.3683, 0.4334, 0.7242]]}, "structure_after_r2scan": {"lattice_angstrom": [[9.228, 5.328, 0.0], [-9.228, 5.328, 0.0], [0.0, 0.0, 50.679]], "sites_fractional": [["Si", 0.0003, 0.5044, 0.5416], ["Si", 0.1667, 0.8345, 0.5327], ["Si", 0.0014, 0.0056, 0.5421], ["Si", 0.1702, 0.3306, 0.5419], ["Si", 0.338, 0.6674, 0.5427], ["Si", 0.3271, 0.1632, 0.5401], ["Si", 0.5005, 0.4987, 0.5331], ["Si", 0.6675, 0.8343, 0.5437], ["Si", 0.4983, 0.9966, 0.5424], ["Si", 0.6663, 0.3323, 0.5424], ["Si", 0.8342, 0.6644, 0.5426], ["Si", 0.8341, 0.1688, 0.5428], ["C", 0.1703, 0.6679, 0.5284], ["C", 0.3351, 0.0006, 0.5276], ["C", 0.1655, 0.1664, 0.5274], ["C", 0.3335, 0.5002, 0.5283], ["C", 0.5016, 0.8328, 0.5294], ["C", 0.4986, 0.3304, 0.5283], ["C", 0.6687, 0.6678, 0.5292], ["C", 0.8325, 0.9998, 0.5295], ["C", 0.6647, 0.1654, 0.5295], ["C", 0.832, 0.4992, 0.5288], ["C", 0.9983, 0.8341, 0.5289], ["C", 0.0033, 0.3363, 0.5297], ["Si", 0.1678, 0.6666, 0.4906], ["Si", 0.3343, 0.0003, 0.4903], ["Si", 0.1654, 0.1665, 0.491], ["Si", 0.3328, 0.5001, 0.4906], ["Si", 0.5012, 0.8339, 0.492], ["Si", 0.4997, 0.3323, 0.4905], ["Si", 0.6675, 0.6675, 0.4909], ["Si", 0.8328, 0.0007, 0.4922], ["Si", 0.6671, 0.1662, 0.4921], ["Si", 0.8327, 0.499, 0.4917], ["Si", 0.999, 0.8334, 0.4908], ["Si", 0.9999, 0.333, 0.4921], ["C", 0.1667, 0.5, 0.4787], ["C", 0.3333, 0.8333, 0.4787], ["C", 0.1667, 1.0, 0.4787], ["C", 0.3333, 0.3333, 0.4787], ["C", 0.5, 0.6667, 0.4787], ["C", 0.5, 0.1667, 0.4787], ["C", 0.6667, 0.5, 0.4787], ["C", 0.8333, 0.8333, 0.4787], ["C", 0.6667, 1.0, 0.4787], ["C", 0.8333, 0.3333, 0.4787], ["C", 0.0, 0.6667, 0.4787], ["C", 0.0, 0.1667, 0.4787], ["Si", 0.1667, 0.5, 0.4414], ["Si", 0.3333, 0.8333, 0.4414], ["Si", 0.1667, 1.0, 0.4414], ["Si", 0.3333, 0.3333, 0.4414], ["Si", 0.5, 0.6667, 0.4414], ["Si", 0.5, 0.1667, 0.4414], ["Si", 0.6667, 0.5, 0.4414], ["Si", 0.8333, 0.8333, 0.4414], ["Si", 0.6667, 1.0, 0.4414], ["Si", 0.8333, 0.3333, 0.4414], ["Si", 0.0, 0.6667, 0.4414], ["Si", 0.0, 0.1667, 0.4414], ["C", 0.1667, 0.6667, 0.4289], ["C", 0.3333, 0.0, 0.4289], ["C", 0.1667, 0.1667, 0.4289], ["C", 0.3333, 0.5, 0.4289], ["C", 0.5, 0.8333, 0.4289], ["C", 0.5, 0.3333, 0.4289], ["C", 0.6667, 0.6667, 0.4289], ["C", 0.8333, 0.0, 0.4289], ["C", 0.6667, 0.1667, 0.4289], ["C", 0.8333, 0.5, 0.4289], ["C", 0.0, 0.8333, 0.4289], ["C", 0.0, 0.3333, 0.4289], ["Si", 0.1667, 0.6667, 0.3917], ["Si", 0.3333, 0.0, 0.3917], ["Si", 0.1667, 0.1667, 0.3917], ["Si", 0.3333, 0.5, 0.3917], ["Si", 0.5, 0.8333, 0.3917], ["Si", 0.5, 0.3333, 0.3917], ["Si", 0.6667, 0.6667, 0.3917], ["Si", 0.8333, 0.0, 0.3917], ["Si", 0.6667, 0.1667, 0.3917], ["Si", 0.8333, 0.5, 0.3917], ["Si", 0.0, 0.8333, 0.3917], ["Si", 0.0, 0.3333, 0.3917], ["C", 1.0, 0.5, 0.3794], ["C", 0.1667, 0.8333, 0.3794], ["C", 0.0, 0.0, 0.3794], ["C", 0.1667, 0.3333, 0.3794], ["C", 0.3333, 0.6667, 0.3794], ["C", 0.3333, 0.1667, 0.3794], ["C", 0.5, 0.5, 0.3794], ["C", 0.6667, 0.8333, 0.3794], ["C", 0.5, 1.0, 0.3794], ["C", 0.6667, 0.3333, 0.3794], ["C", 0.8333, 0.6667, 0.3794], ["C", 0.8333, 0.1667, 0.3794], ["Si", 1.0, 0.5, 0.342], ["Si", 0.1667, 0.8333, 0.342], ["Si", 0.0, 0.0, 0.342], ["Si", 0.1667, 0.3333, 0.342], ["Si", 0.3333, 0.6667, 0.342], ["Si", 0.3333, 0.1667, 0.342], ["Si", 0.5, 0.5, 0.342], ["Si", 0.6667, 0.8333, 0.342], ["Si", 0.5, 1.0, 0.342], ["Si", 0.6667, 0.3333, 0.342], ["Si", 0.8333, 0.6667, 0.342], ["Si", 0.8333, 0.1667, 0.342], ["C", 0.1667, 0.6667, 0.3296], ["C", 0.3333, 0.0, 0.3296], ["C", 0.1667, 0.1667, 0.3296], ["C", 0.3333, 0.5, 0.3296], ["C", 0.5, 0.8333, 0.3296], ["C", 0.5, 0.3333, 0.3296], ["C", 0.6667, 0.6667, 0.3296], ["C", 0.8333, 0.0, 0.3296], ["C", 0.6667, 0.1667, 0.3296], ["C", 0.8333, 0.5, 0.3296], ["C", 0.0, 0.8333, 0.3296], ["C", 0.0, 0.3333, 0.3296], ["H", 0.1667, 0.6667, 0.3085], ["H", 0.3333, 0.0, 0.3085], ["H", 0.1667, 0.1667, 0.3085], ["H", 0.3333, 0.5, 0.3085], ["H", 0.5, 0.8333, 0.3085], ["H", 0.5, 0.3333, 0.3085], ["H", 0.6667, 0.6667, 0.3085], ["H", 0.8333, 0.0, 0.3085], ["H", 0.6667, 0.1667, 0.3085], ["H", 0.8333, 0.5, 0.3085], ["H", 0.0, 0.8333, 0.3085], ["H", 0.0, 0.3333, 0.3085], ["Si", 0.9981, 0.4966, 0.9996], ["Si", 0.1653, 0.8344, 0.9981], ["Si", 0.0, 0.0058, 0.9984], ["Si", 0.1697, 0.3336, 0.9984], ["Si", 0.334, 0.6704, 0.9992], ["Si", 0.3312, 0.1693, 0.9979], ["Si", 0.5014, 0.4984, 0.0095], ["Si", 0.6635, 0.8306, 0.999], ["Si", 0.5001, 0.0002, 0.9992], ["Si", 0.6685, 0.3316, 0.0008], ["Si", 0.8328, 0.6629, 0.9997], ["Si", 0.8282, 0.1616, 0.9993], ["C", 0.1656, 0.6665, 0.0116], ["C", 0.3325, 0.0012, 0.0108], ["C", 0.1672, 0.1684, 0.012], ["C", 0.3343, 0.502, 0.0123], ["C", 0.4997, 0.8333, 0.0121], ["C", 0.5001, 0.3309, 0.0131], ["C", 0.6682, 0.6675, 0.0127], ["C", 0.8302, 0.9968, 0.0119], ["C", 0.6656, 0.1651, 0.0128], ["C", 0.834, 0.499, 0.0128], ["C", 0.9987, 0.8346, 0.011], ["C", 0.9996, 0.3302, 0.0111], ["Si", 0.1665, 0.6674, 0.049], ["Si", 0.3324, 0.9998, 0.0486], ["Si", 0.1661, 0.1662, 0.049], ["Si", 0.3324, 0.5002, 0.0504], ["Si", 0.5, 0.834, 0.0492], ["Si", 0.4996, 0.3315, 0.0506], ["Si", 0.6681, 0.6682, 0.0506], ["Si", 0.8325, 0.9997, 0.0491], ["Si", 0.6669, 0.1661, 0.0495], ["Si", 0.8344, 0.4999, 0.0496], ["Si", 0.0004, 0.8338, 0.0487], ["Si", 0.9993, 0.3317, 0.0488], ["C", 0.1667, 0.5, 0.062], ["C", 0.3333, 0.8333, 0.062], ["C", 0.1667, 1.0, 0.062], ["C", 0.3333, 0.3333, 0.062], ["C", 0.5, 0.6667, 0.062], ["C", 0.5, 0.1667, 0.062], ["C", 0.6667, 0.5, 0.062], ["C", 0.8333, 0.8333, 0.062], ["C", 0.6667, 1.0, 0.062], ["C", 0.8333, 0.3333, 0.062], ["C", 0.0, 0.6667, 0.062], ["C", 0.0, 0.1667, 0.062], ["Si", 0.1667, 0.5, 0.0994], ["Si", 0.3333, 0.8333, 0.0994], ["Si", 0.1667, 1.0, 0.0994], ["Si", 0.3333, 0.3333, 0.0994], ["Si", 0.5, 0.6667, 0.0994], ["Si", 0.5, 0.1667, 0.0994], ["Si", 0.6667, 0.5, 0.0994], ["Si", 0.8333, 0.8333, 0.0994], ["Si", 0.6667, 1.0, 0.0994], ["Si", 0.8333, 0.3333, 0.0994], ["Si", 0.0, 0.6667, 0.0994], ["Si", 0.0, 0.1667, 0.0994], ["C", 0.1667, 0.6667, 0.1118], ["C", 0.3333, 0.0, 0.1118], ["C", 0.1667, 0.1667, 0.1118], ["C", 0.3333, 0.5, 0.1118], ["C", 0.5, 0.8333, 0.1118], ["C", 0.5, 0.3333, 0.1118], ["C", 0.6667, 0.6667, 0.1118], ["C", 0.8333, 0.0, 0.1118], ["C", 0.6667, 0.1667, 0.1118], ["C", 0.8333, 0.5, 0.1118], ["C", 0.0, 0.8333, 0.1118], ["C", 0.0, 0.3333, 0.1118], ["Si", 0.1667, 0.6667, 0.1491], ["Si", 0.3333, 0.0, 0.1491], ["Si", 0.1667, 0.1667, 0.1491], ["Si", 0.3333, 0.5, 0.1491], ["Si", 0.5, 0.8333, 0.1491], ["Si", 0.5, 0.3333, 0.1491], ["Si", 0.6667, 0.6667, 0.1491], ["Si", 0.8333, 0.0, 0.1491], ["Si", 0.6667, 0.1667, 0.1491], ["Si", 0.8333, 0.5, 0.1491], ["Si", 0.0, 0.8333, 0.1491], ["Si", 0.0, 0.3333, 0.1491], ["C", 1.0, 0.5, 0.1614], ["C", 0.1667, 0.8333, 0.1614], ["C", 0.0, 0.0, 0.1614], ["C", 0.1667, 0.3333, 0.1614], ["C", 0.3333, 0.6667, 0.1614], ["C", 0.3333, 0.1667, 0.1614], ["C", 0.5, 0.5, 0.1614], ["C", 0.6667, 0.8333, 0.1614], ["C", 0.5, 1.0, 0.1614], ["C", 0.6667, 0.3333, 0.1614], ["C", 0.8333, 0.6667, 0.1614], ["C", 0.8333, 0.1667, 0.1614], ["Si", 1.0, 0.5, 0.1987], ["Si", 0.1667, 0.8333, 0.1987], ["Si", 0.0, 0.0, 0.1987], ["Si", 0.1667, 0.3333, 0.1987], ["Si", 0.3333, 0.6667, 0.1987], ["Si", 0.3333, 0.1667, 0.1987], ["Si", 0.5, 0.5, 0.1987], ["Si", 0.6667, 0.8333, 0.1987], ["Si", 0.5, 1.0, 0.1987], ["Si", 0.6667, 0.3333, 0.1987], ["Si", 0.8333, 0.6667, 0.1987], ["Si", 0.8333, 0.1667, 0.1987], ["C", 0.1667, 0.6667, 0.2112], ["C", 0.3333, 0.0, 0.2112], ["C", 0.1667, 0.1667, 0.2112], ["C", 0.3333, 0.5, 0.2112], ["C", 0.5, 0.8333, 0.2112], ["C", 0.5, 0.3333, 0.2112], ["C", 0.6667, 0.6667, 0.2112], ["C", 0.8333, 0.0, 0.2112], ["C", 0.6667, 0.1667, 0.2112], ["C", 0.8333, 0.5, 0.2112], ["C", 0.0, 0.8333, 0.2112], ["C", 0.0, 0.3333, 0.2112], ["H", 0.1667, 0.6667, 0.2323], ["H", 0.3333, 0.0, 0.2323], ["H", 0.1667, 0.1667, 0.2323], ["H", 0.3333, 0.5, 0.2323], ["H", 0.5, 0.8333, 0.2323], ["H", 0.5, 0.3333, 0.2323], ["H", 0.6667, 0.6667, 0.2323], ["H", 0.8333, 0.0, 0.2323], ["H", 0.6667, 0.1667, 0.2323], ["H", 0.8333, 0.5, 0.2323], ["H", 0.0, 0.8333, 0.2323], ["H", 0.0, 0.3333, 0.2323], ["O", 0.1582, 0.8261, 0.9657], ["O", 0.5612, 0.003, 0.9132], ["O", 0.9801, 0.6356, 0.9233], ["Sc", 0.9164, 0.174, 0.6543], ["Sr", 0.6501, 0.68, 0.822], ["Sr", 0.6207, 0.2289, 0.6656], ["O", 0.7759, 0.9515, 0.6437], ["O", 0.8391, 0.6009, 0.7553], ["Sc", 0.4246, 0.278, 0.7124], ["Sc", 0.3483, 0.3869, 0.7624], ["Sr", 0.8224, 0.4987, 0.6056], ["O", 0.5243, 0.8351, 0.6942], ["O", 0.3304, 0.6636, 0.9671], ["O", 0.8936, 0.2059, 0.8057], ["O", 0.653, 0.3344, 0.574], ["O", 0.8898, 0.895, 0.8415], ["O", 0.8226, 0.0082, 0.9088], ["O", 0.0124, 0.5345, 0.5728], ["O", 0.0456, 0.4412, 0.7366], ["Sr", 0.822, 0.4227, 0.7241], ["Sc", 0.7716, 0.9082, 0.8714], ["O", 0.9454, 0.3068, 0.8762], ["O", 0.0656, 0.1919, 0.6288], ["Sc", 0.7207, 0.8815, 0.6799], ["Sc", 0.0014, 0.4951, 0.8962], ["Sc", 0.1832, 0.1578, 0.6004], ["O", 0.476, 0.9844, 0.5742], ["O", 0.3465, 0.1962, 0.9667], ["O", 0.7076, 0.5006, 0.8266], ["O", 0.8122, 0.1445, 0.967], ["O", 0.9542, 0.5836, 0.8667], ["Sr", 0.6529, 0.3934, 0.7853], ["Sr", 0.0687, 0.8007, 0.8426], ["Sr", 0.4181, 0.7872, 0.8853], ["Sc", 0.3989, 0.7927, 0.6615], ["O", 0.0115, 0.0161, 0.5736], ["O", 0.72, 0.618, 0.6323], ["O", 0.0102, 0.5204, 0.7943], ["Sr", 0.6938, 0.7079, 0.7458], ["Sr", 0.6848, 0.495, 0.8768], ["Sc", 0.5204, 0.0648, 0.8452], ["Sr", 0.2009, 0.9576, 0.6634], ["O", 0.6512, 0.8122, 0.9666], ["O", 0.8357, 0.6735, 0.5742], ["O", 0.7717, 0.234, 0.7603], ["Sr", 0.488, 0.5748, 0.6024], ["O", 0.2056, 0.7209, 0.6794], ["Sr", 0.4722, 0.1645, 0.604], ["Sr", 0.4427, 0.5142, 0.9484], ["O", 0.8435, 0.4888, 0.6765], ["O", 0.414, 0.2475, 0.7548], ["Sr", 0.983, 0.0353, 0.8001], ["O", 0.7306, 0.9268, 0.7719], ["O", 0.1317, 0.2688, 0.77], ["O", 0.6138, 0.7065, 0.8706], ["O", 0.8145, 0.6483, 0.968], ["Sr", 0.082, 0.2478, 0.7163], ["Sr", 0.4974, 0.1755, 0.9362], ["O", 0.9927, 0.4946, 0.9671], ["Sc", 0.7945, 0.4794, 0.9427], ["O", 0.5333, 0.4011, 0.6796], ["O", 0.3994, 0.6415, 0.6404], ["O", 0.23, 0.7869, 0.7535], ["Sr", 0.2698, 0.6454, 0.7227], ["Sr", 0.0059, 0.2298, 0.9373], ["Sc", 0.7464, 0.17, 0.8907], ["O", 0.2094, 0.5903, 0.9119], ["O", 0.6535, 0.9951, 0.8581], ["O", 0.834, 0.0837, 0.6941], ["Sr", 0.9523, 0.8389, 0.9387], ["Sr", 0.0361, 0.3691, 0.6012], ["Sr", 0.3059, 0.3767, 0.6585], ["O", 0.0011, 0.0243, 0.9668], ["O", 0.546, 0.1044, 0.8051], ["O", 0.8149, 0.3331, 0.9181], ["Sc", 0.7109, 0.0859, 0.7892], ["O", 0.0585, 0.5844, 0.6275], ["O", 0.837, 0.1775, 0.5745], ["O", 0.4365, 0.9774, 0.6431], ["O", 0.1947, 0.3568, 0.967], ["O", 0.0845, 0.8676, 0.794], ["O", 0.6138, 0.457, 0.9239], ["O", 0.8045, 0.245, 0.634], ["O", 0.333, 0.6544, 0.5742], ["Sc", 0.7165, 0.5764, 0.67], ["O", 0.3746, 0.3114, 0.6182], ["O", 0.3183, 0.1474, 0.5712], ["O", 0.0712, 0.3663, 0.6735], ["O", 0.7611, 0.7369, 0.6956], ["Sc", 0.0416, 0.5335, 0.6641], ["O", 0.2444, 0.1593, 0.6926], ["Sr", 0.8816, 0.8531, 0.6088], ["Sc", 0.0388, 0.6892, 0.7726], ["Sc", 0.1564, 0.6556, 0.9465], ["Sr", 0.3265, 0.0103, 0.7762], ["O", 0.5114, 0.9998, 0.9672], ["Sc", 0.9937, 0.3529, 0.7739], ["Sr", 0.6677, 0.0081, 0.605], ["O", 0.5717, 0.2022, 0.7107], ["O", 0.1929, 0.3298, 0.5735], ["O", 0.3285, 0.9087, 0.8546], ["O", 0.6659, 0.3293, 0.9692], ["O", 0.1582, 0.9667, 0.6176], ["O", 0.6332, 0.2399, 0.8674], ["Sc", 0.6581, 0.9773, 0.9452], ["Sr", 0.873, 0.3854, 0.8363], ["O", 0.5263, 0.5435, 0.7792], ["Sr", 0.2229, 0.7733, 0.599], ["Sr", 0.6413, 0.0404, 0.7265], ["O", 0.6654, 0.8227, 0.5757], ["O", 0.3538, 0.4345, 0.7246]]}, "definitions": "The barrier for holes is the channel's valence edge less the insulator's, and that for electrons is the insulator's conduction edge less the channel's. By our own rule, the glass's valence edge passes over one filled level for every 20 anions, which in oxides usually puts it 0.2 to 0.7 eV under the highest, and with nitrogen can put it further. Its conduction edge passes over up to as many empty levels that are spread over fewer than ten atoms.", "run_times": ["r²SCAN and HSE06 on the channel's crystal (8 atoms): 8 s on 16 vCPUs (Intel Xeon).", "melt, quench and vibrations of the glass with PET-MAD, 6 runs (99 atoms): 781 to 2,694 s each on 4 vCPUs (AMD EPYC, Intel Xeon).", "r²SCAN relaxation of the glass in the DFT code, 6 runs (99 atoms): 149 to 707 s each on 16 vCPUs (AMD EPYC, Intel Xeon).", "levels of the glass in the DFT code, once with HSE06 and twice with dielectric-dependent PBE0, 6 runs (99 atoms): 249 to 1,090 s each on 16 vCPUs (AMD EPYC, Intel Xeon).", "melt and quench of the insulator on the channel with PET-MAD, 10 runs (279 atoms): 1,026 to 2,203 s each on 16 vCPUs (AMD EPYC).", "r²SCAN relaxation of the stack in the DFT code, 10 runs (375 atoms): 272 to 489 s each on 16 vCPUs (AMD EPYC, Intel Xeon)."]}